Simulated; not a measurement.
{"material": "amorphous SiO₂/largely crystalline HfO₂ with an oxide layer of 50% Tb and 50% Zr", "family": "dipole layers between amorphous silica and largely crystalline hafnia", "design": {"dopant": "Zr", "codopant": "Tb", "share": 50}, "added_cations_1e14_per_cm2": {"Tb": 3.63, "Zr": 3.63}, "method": "Learned potentials made this structure. NEP89 quenched the two films, and PET-MAD relaxed them, and then, with every mass set to 25 u, melted the middle of the stack at 5000 K, held it at 3200 K for 4.5 ps, cooled it to 1400 K in 9 ps and then to 100 K, and relaxed it. r²SCAN in our DFT code at 500 eV (PAW, Γ point, dipole correction) then relaxed it for up to 12 steps, towards 0.12 eV/Å. Atoms tagged 0 stayed where the potentials put them, and those tagged 2 moved as one body. The undoped stacks' and crystalline oxides' values were calculated beforehand in our DFT code, with the same PAW files. A threshold shift is the vacuum step of a blank, which is the same stack with a layer of HfO₂, less this stack's. The learned potential is poor for open 4f shells, so it melted Y in place of Tb, and only the DFT relaxation tells the two apart. There Tb is trivalent, with its 4f electrons held in the core, so their levels are left out of the gap.", "check_against_measurements": "This method missed its check: for six elements, differences between mean shifts were 0.32 V off, where 0.25 was allowed and predicting no change gives 0.44. That supports a large change's direction, and not its size. The other quantities are unchecked. No measured shift was compared for Tb. No measured shift was compared for Zr.", "limits": "There is no silicon channel, gate metal or fixed charge, and the layer was put at the interface by hand. The potentials have no explicit long-range electrostatics. PET-MAD's energies favour large dipoles more than r²SCAN's do, so it probably exaggerates differences between layers. The slab's free faces can set its gap. The melt's height is fixed by an assumed volume for each oxide, which the added thickness mostly repeats.", "note": "This is one small glass. Its step scatters from glass to glass by 0.6 to 1.2 V, depending on the layer, so only the mean of many is a prediction. A state's shares are as our DFT code divides it among the atoms, and another division would give other shares.", "caution": "Some of these results are doubtful; see the notes after them.", "zero_of_the_shifts": "The blank only adds HfO₂ to HfO₂, which should shift nothing, yet its vacuum step lies 0.26 ± 0.05 V from that of the stack with no layer, for an unknown cause. So the zero of these shifts is unsure by about that much, and those from the blank were mostly more negative than the measured ones.", "threshold_shift_of_all_cells_V": {"mean": -0.348, "standard_error": 0.06, "cells": 125, "mean_from_the_stack_with_no_layer": -0.085}, "r2SCAN": {"vacuum_step_hafnia_less_silica_eV": -0.963, "slab_gap_eV": 4.005, "highest_filled_state_shares": {"O": 0.95, "Si": 0.0, "Hf": 0.05, "Tb": 0.0, "Zr": 0.0}, "lowest_empty_state_shares": {"O": 0.49, "Si": 0.02, "Hf": 0.11, "Tb": 0.17, "Zr": 0.22}, "threshold_shift_V": -0.459, "largest_force_left_eV_per_angstrom": 0.091, "dopants": {"Tb": {"effective_coordination_number": 5.04, "oxygen_bond_angstrom": 2.269, "share_of_its_oxygens_on_Si": 0.61, "share_of_its_oxygens_on_Hf": 0.33}, "Zr": {"effective_coordination_number": 5.5, "oxygen_bond_angstrom": 2.081, "share_of_its_oxygens_on_Si": 0.3, "share_of_its_oxygens_on_Hf": 0.6}}, "Si_O_Si_bridges": 40, "oxygens_on_one_Si": 16, "O_O_bonds": 0}, "structure_from_the_learned_potentials": {"cell_angstrom": [10.5, 10.5, 29.0], "elements": "O O Si O O O O O O Si Si O Si Si Si O O O Si O O O Si O O O Si Si O O Si O O O Si O Si O O Si O O O O O Si O Si O Si Si O O Si Si Si O O O O O Si O O O O Si Si O O O O Hf Hf O Hf O O Hf O Hf O O Hf Hf O Hf O Hf O O O O O O Hf O O O O O Hf O Hf O O Hf Hf O O Hf O O O O O O O O O Hf O O O O Hf O O Hf Hf Hf O O Hf O Hf Hf O O O O O Hf O Tb O O Zr O O O O O Tb Zr O O O O O O Tb Tb Zr O Zr", "tags": "1000010001111101010001000001111010010001110111011001110010010001001010101112121211112221212222111111221111212121222121221211221211112222222211221111111111111111111111", "positions_angstrom": [[5.051, 4.647, 10.045], [2.27, 1.735, 8.33], [4.449, 5.534, 6.132], [8.019, 7.15, 5.14], [8.524, 3.012, 6.364], [10.129, 1.862, 10.54], [5.318, 6.712, 5.391], [0.569, 9.319, 8.58], [6.514, 10.289, 7.63], [2.847, 0.761, 9.517], [0.05, 8.123, 11.768], [5.809, 8.45, 9.636], [0.35, 0.664, 11.383], [10.478, 0.605, 14.441], [6.81, 8.898, 8.447], [9.136, 10.143, 14.429], [5.598, 1.404, 5.767], [8.325, 9.049, 9.067], [6.651, 0.181, 6.032], [6.735, 7.722, 7.338], [9.37, 0.597, 7.783], [0.438, 1.068, 12.963], [8.494, 4.187, 7.477], [1.124, 5.967, 8.255], [9.398, 8.479, 6.831], [2.342, 7.92, 7.109], [1.857, 1.486, 6.742], [9.842, 3.415, 10.118], [4.167, 1.373, 10.193], [3.601, 3.877, 12.172], [7.489, 3.163, 11.967], [7.057, 4.287, 8.177], [7.37, 1.288, 15.869], [2.818, 5.676, 6.038], [5.484, 4.293, 8.522], [10.361, 1.77, 15.548], [4.62, 2.615, 6.265], [8.17, 0.663, 5.595], [8.886, 5.684, 7.061], [5.644, 8.996, 11.153], [3.24, 1.685, 15.14], [4.587, 6.297, 12.135], [1.88, 10.378, 6.51], [4.18, 8.937, 11.798], [1.821, 0.545, 10.741], [1.183, 5.848, 9.888], [4.791, 5.529, 7.728], [3.961, 5.084, 11.184], [6.721, 8.426, 12.234], [1.972, 9.331, 7.744], [1.638, 6.504, 6.789], [6.26, 0.028, 11.044], [10.135, 9.674, 11.32], [6.92, 2.412, 16.947], [9.27, 1.555, 6.46], [6.573, 7.714, 5.718], [0.344, 7.108, 10.523], [0.367, 1.914, 6.183], [4.869, 4.063, 5.532], [8.068, 1.914, 12.783], [4.868, 2.918, 7.866], [9.285, 6.987, 6.178], [3.149, 9.836, 8.736], [0.572, 4.432, 10.39], [9.59, 3.572, 8.505], [6.321, 9.27, 5.245], [5.396, 1.415, 11.214], [9.541, 9.507, 8.087], [6.718, 4.254, 12.921], [3.066, 2.214, 5.945], [2.699, 5.852, 10.462], [0.346, 6.641, 5.787], [2.675, 0.184, 16.057], [8.421, 4.344, 19.649], [1.196, 3.766, 17.388], [3.295, 0.765, 22.323], [2.027, 6.663, 14.574], [8.545, 9.856, 21.844], [4.891, 4.144, 19.875], [6.794, 7.451, 23.858], [1.669, 10.384, 19.56], [1.623, 6.06, 18.301], [10.283, 5.776, 20.077], [10.314, 2.274, 17.504], [10.294, 6.012, 22.334], [3.291, 4.638, 23.808], [8.548, 3.348, 23.431], [4.922, 5.379, 18.314], [5.046, 8.599, 23.428], [4.198, 9.913, 17.225], [1.546, 7.128, 22.042], [5.043, 1.883, 22.038], [5.045, 7.13, 22.04], [3.293, 9.888, 23.791], [10.223, 3.213, 19.464], [5.111, 8.475, 16.002], [8.3, 3.043, 17.662], [8.776, 8.169, 19.353], [6.977, 9.488, 18.061], [9.534, 8.427, 16.753], [10.293, 7.45, 23.857], [3.295, 6.011, 22.334], [3.294, 5.827, 20.258], [1.436, 4.387, 19.582], [6.822, 5.945, 20.232], [6.39, 7.075, 16.887], [6.794, 6.015, 22.331], [5.268, 0.045, 18.976], [10.299, 2.198, 23.851], [3.509, 0.448, 20.018], [8.545, 8.602, 23.429], [1.5, 0.811, 17.75], [8.55, 4.607, 21.851], [1.549, 1.882, 22.032], [1.54, 9.854, 21.844], [1.82, 8.542, 18.966], [6.797, 9.894, 23.8], [6.179, 3.643, 16.114], [5.05, 9.855, 21.845], [10.3, 4.64, 23.809], [3.372, 7.227, 18.848], [3.295, 2.195, 23.858], [8.424, 5.832, 18.201], [9.18, 0.51, 17.933], [5.04, 4.604, 21.852], [5.044, 3.347, 23.433], [6.72, 3.377, 19.873], [6.795, 4.641, 23.802], [6.936, 7.332, 18.8], [8.551, 10.134, 19.664], [10.099, 6.922, 18.167], [5.07, 8.264, 19.22], [8.543, 7.131, 22.04], [10.297, 0.763, 22.324], [6.795, 2.201, 23.854], [1.545, 8.598, 23.429], [6.795, 0.765, 22.326], [3.297, 7.448, 23.86], [10.294, 9.892, 23.799], [8.546, 1.882, 22.038], [3.616, 4.532, 15.528], [6.831, 0.475, 20.208], [1.548, 3.347, 23.43], [1.545, 4.603, 21.849], [4.407, 3.055, 13.966], [5.224, 6.813, 14.638], [3.584, 6.972, 16.835], [5.236, 5.395, 16.346], [3.632, 9.107, 14.755], [5.801, 1.702, 17.941], [1.051, 9.988, 15.046], [8.609, 3.938, 11.049], [10.342, 0.425, 20.22], [6.633, 6.422, 13.002], [8.22, 9.966, 16.426], [6.416, 2.598, 10.844], [3.121, 3.285, 19.663], [9.503, 7.511, 12.861], [6.664, 9.321, 15.156], [5.198, 1.359, 12.833], [0.061, 6.195, 16.268], [0.12, 7.856, 14.751], [7.156, 0.087, 13.318], [3.296, 7.745, 13.234], [1.449, 8.292, 12.627], [1.968, 5.493, 16.29]]}, "structure_after_r2SCAN": {"cell_angstrom": [10.5, 10.5, 29.0], "elements": "O O Si O O O O O O Si Si O Si Si Si O O O Si O O O Si O O O Si Si O O Si O O O Si O Si O O Si O O O O O Si O Si O Si Si O O Si Si Si O O O O O Si O O O O Si Si O O O O Hf Hf O Hf O O Hf O Hf O O Hf Hf O Hf O Hf O O O O O O Hf O O O O O Hf O Hf O O Hf Hf O O Hf O O O O O O O O O Hf O O O O Hf O O Hf Hf Hf O O Hf O Hf Hf O O O O O Hf O Tb O O Zr O O O O O Tb Zr O O O O O O Tb Tb Zr O Zr", "tags": "1000010001111101010001000001111010010001110111011001110010010001001010101112121211112221212222111111221111212121222121221211221211112222222211221111111111111111111111", "positions_angstrom": [[5.07, 4.671, 10.038], [2.27, 1.735, 8.33], [4.449, 5.534, 6.132], [8.019, 7.15, 5.14], [8.524, 3.012, 6.364], [10.197, 1.919, 10.494], [5.318, 6.712, 5.391], [0.569, 9.319, 8.58], [6.514, 10.289, 7.63], [2.901, 0.77, 9.492], [0.019, 8.175, 11.67], [5.824, 8.345, 9.595], [0.409, 0.708, 11.312], [10.886, 0.566, 14.334], [6.81, 8.898, 8.447], [9.554, 10.092, 14.29], [5.598, 1.404, 5.767], [8.329, 9.039, 9.068], [6.651, 0.181, 6.032], [6.735, 7.722, 7.338], [9.37, 0.597, 7.783], [0.659, 1.122, 12.854], [8.494, 4.187, 7.477], [1.124, 5.967, 8.255], [9.398, 8.479, 6.831], [2.342, 7.92, 7.109], [1.857, 1.486, 6.742], [9.908, 3.467, 10.094], [4.215, 1.413, 10.157], [3.63, 3.981, 12.145], [7.571, 3.17, 11.833], [7.057, 4.287, 8.177], [7.935, 1.348, 15.652], [2.818, 5.676, 6.038], [5.484, 4.293, 8.522], [10.831, 1.738, 15.423], [4.62, 2.615, 6.265], [8.17, 0.663, 5.595], [8.886, 5.684, 7.061], [5.662, 9.059, 11.034], [3.644, 1.654, 15.01], [4.7, 6.41, 12.034], [1.88, 10.378, 6.51], [4.164, 9.11, 11.563], [1.857, 0.508, 10.674], [1.209, 5.896, 9.879], [4.791, 5.529, 7.728], [4.004, 5.181, 11.165], [6.689, 8.524, 12.168], [1.972, 9.331, 7.744], [1.638, 6.504, 6.789], [6.367, 0.021, 10.742], [10.093, 9.752, 11.292], [7.471, 2.427, 16.77], [9.27, 1.555, 6.46], [6.573, 7.714, 5.718], [0.301, 7.143, 10.438], [0.367, 1.914, 6.183], [4.869, 4.063, 5.532], [8.258, 1.966, 12.609], [4.868, 2.918, 7.866], [9.285, 6.987, 6.178], [3.149, 9.836, 8.736], [0.649, 4.462, 10.375], [9.59, 3.572, 8.505], [6.321, 9.27, 5.245], [5.548, 1.398, 11.05], [9.541, 9.507, 8.087], [6.732, 4.204, 12.782], [3.066, 2.214, 5.945], [2.714, 5.975, 10.492], [0.346, 6.641, 5.787], [3.113, 0.137, 15.897], [8.95, 4.365, 19.434], [1.704, 3.783, 17.175], [3.859, 0.794, 22.104], [2.357, 6.695, 14.352], [9.109, 9.885, 21.625], [5.458, 4.238, 19.652], [7.358, 7.48, 23.638], [2.206, 10.362, 19.388], [2.169, 6.076, 18.075], [10.836, 5.815, 19.855], [10.844, 2.267, 17.368], [10.859, 6.041, 22.115], [3.855, 4.667, 23.588], [9.112, 3.376, 23.211], [5.512, 5.534, 18.133], [5.61, 8.628, 23.209], [4.694, 9.866, 16.992], [2.11, 7.157, 21.822], [5.608, 1.912, 21.818], [5.61, 7.159, 21.82], [3.857, 9.917, 23.572], [10.782, 3.245, 19.292], [5.53, 8.444, 15.705], [8.85, 3.06, 17.488], [9.3, 8.164, 19.184], [7.521, 9.481, 17.946], [9.984, 8.467, 16.6], [10.858, 7.479, 23.638], [3.859, 6.04, 22.115], [3.834, 5.879, 20.038], [1.998, 4.417, 19.365], [7.367, 5.948, 20.032], [6.873, 7.17, 16.689], [7.358, 6.044, 22.112], [5.798, 0.025, 18.793], [10.863, 2.227, 23.631], [4.038, 0.469, 19.812], [9.109, 8.631, 23.21], [1.995, 0.794, 17.578], [9.114, 4.636, 21.632], [2.113, 1.911, 21.813], [2.105, 9.883, 21.624], [2.34, 8.543, 18.741], [7.361, 9.923, 23.581], [6.721, 3.675, 16.004], [5.614, 9.884, 21.626], [10.864, 4.669, 23.589], [3.918, 7.241, 18.596], [3.859, 2.224, 23.638], [8.927, 5.857, 17.992], [9.654, 0.534, 17.754], [5.605, 4.633, 21.632], [5.608, 3.376, 23.213], [7.248, 3.405, 19.624], [7.36, 4.67, 23.583], [7.432, 7.345, 18.586], [9.078, 10.131, 19.479], [10.604, 6.946, 18.011], [5.572, 8.302, 19.043], [9.108, 7.16, 21.821], [10.861, 0.792, 22.105], [7.359, 2.23, 23.634], [2.109, 8.627, 23.209], [7.359, 0.794, 22.106], [3.862, 7.477, 23.641], [10.858, 9.921, 23.58], [9.11, 1.911, 21.818], [4.107, 4.557, 15.394], [7.363, 0.497, 20.004], [2.112, 3.376, 23.211], [2.109, 4.632, 21.63], [4.7, 3.106, 13.778], [5.898, 6.704, 14.469], [4.083, 6.98, 16.571], [5.781, 5.414, 16.135], [4.021, 9.039, 14.491], [6.369, 1.643, 17.719], [1.487, 9.947, 14.856], [8.677, 4.056, 10.997], [10.885, 0.441, 20.0], [6.999, 6.432, 12.689], [8.644, 10.012, 16.276], [6.553, 2.598, 10.657], [3.703, 3.36, 19.387], [9.46, 7.516, 12.738], [7.06, 9.433, 15.004], [5.472, 1.322, 12.672], [0.501, 6.199, 16.119], [0.351, 7.833, 14.614], [7.516, 0.048, 13.13], [3.37, 7.849, 12.96], [1.432, 8.324, 12.493], [2.428, 5.504, 16.083]]}, "notes_on_the_results": {"known_limit": "Where our DFT code holds a lanthanide's 4f shell in the core, it uses pslibrary's PAW files with an added f projector. That projector was set by agreement with VASP, so a repeat in VASP isn't wholly independent. "}, "run_times": ["melt and quench of 2 cells with the learned potential PET-MAD, 64 runs (166 atoms): 2,493 to 5,575 s each on 4 vCPUs (AMD EPYC, Intel Xeon).", "r²SCAN relaxation in our DFT code, 127 runs (166 atoms): 112 to 939 s each on 16 vCPUs (AMD EPYC, Intel Xeon).", "HSE06 single point in our DFT code, 4 runs (166 atoms): 434 to 899 s each on 16 vCPUs (AMD EPYC, Intel Xeon)."]}